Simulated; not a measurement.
{"formula": "Ti2CoPt9", "space_group": "P4/mmm", "property": "relaxed structure and formation energy", "method": {"name": "r²SCAN", "program": "our DFT code", "known_error": "On magnetic metals in our tests, it missed measured formation enthalpies by 0.08 eV per atom and volumes by 2% on average. Its competing phases and elements may have used any of our builds. Put on one zero, their energies agreed within 0.13 meV per atom in nine of ten, but about one magnetic run in fifty ended in another state."}, "notes": ["A learned potential took the relaxation's first steps, and DFT finished it. No distortion of lower symmetry was looked for, except any that an order of spins or orbitals brings, so the crystal may be unstable against one.", "The values with spin–orbit coupling rest on a further run, with no atom moved and the spins started along c. All the others leave it out. In our tests on six compounds, our DFT code and VASP differed by 0.01 eV per atom on average in the coupling's effect on the formation energy.", "The hull is built from a list of measured and predicted phases of these elements, in the same method. Most of those were relaxed by a learned potential and then loosely by DFT, which in a few left the potential's cell as it was.", "In our tests the cohesive energies of 22 transition metals missed by 0.4 eV per atom on average, and a compound carries its elements' errors in proportion.", "The states at the Fermi level are averaged over about 0.1 eV.", "A label such as Pt1 counts that element's sites, in the structure's order.", "The formation energy is relative to ω-Ti (lower in r²SCAN than its usual form), ferromagnetic fcc Co (lower in r²SCAN than its usual form) and fcc Pt.", "Our list of phases has no other structure of this formula, so none was compared.", "r²SCAN puts the magnetic metals Cr, Fe and Co too low in energy beside many of their compounds, so one that has been made can seem unstable, most of all where that element is among its competing phases. In our tests, the formation energies of CoSb, Co₂P, Zr₂Co, HfCo₂, FeGe, FeSi and Cr₃Si lay about 0.1 to 0.2 eV per atom above measured ones, but those of Pt's alloys with Cr or Fe (CrPt₃, FePt, FePt₃ and Fe₃Pt) lay about as far below.", "r²SCAN can give a metal moments that are too large, or that the real one lacks, and can choose the wrong order."], "caution": "Some of these results are doubtful; see the notes after them.", "values": {"formation_energy_eV_per_atom": -0.681, "energy_above_hull_meV_per_atom": 0, "cohesive_energy_eV_per_atom": 6.12, "band_gap_eV": 0.0, "states_at_fermi_level_per_eV_per_atom": 0.57, "unenhanced_sommerfeld_coefficient_mJ_per_K2_per_mol_of_atoms": 1.34, "density_g_per_cm3": 17.77, "volume_Å3_per_atom": 14.88, "magnetic_order": "antiferromagnetic", "kind_of_order_is_decided_in_this_method": false, "net_moment_μB_per_formula_unit": 0.0, "formation_energy_with_spin_orbit_eV_per_atom": -0.66, "band_gap_with_spin_orbit_eV": 0.0, "states_at_fermi_level_with_spin_orbit_per_eV_per_atom": 0.59, "dimensions_of_bonding": 3, "is_polar": false, "nearest_neighbours_Å": {"Ti–Pt": 2.7, "Co–Pt": 2.76, "Pt–Pt": 2.76}, "neighbours": {"Ti": "12 Pt (4 at 2.70, 4 at 2.76 and 4 at 2.81 Å) [cuboctahedron]", "Co": "12 Pt (4 at 2.76 and 8 at 2.77 Å) [cuboctahedron]", "Pt1": "4 Co at 2.76 Å and 8 Pt at 2.77 Å [cuboctahedron]", "Pt2": "8 Pt at 2.76 Å and 4 Ti at 2.81 Å [cuboctahedron]", "Pt3": "8 Pt at 2.76 Å and 4 Ti at 2.76 Å [cuboctahedron]", "Pt4": "2 Ti at 2.70 Å, 8 Pt (6 at 2.76 and 2 at 2.77 Å) and 2 Co at 2.77 Å [cuboctahedron]"}, "shortest_distances_of_other_pairs_Å": {"Ti–Co": 3.83, "Ti–Ti": 3.91, "Co–Co": 3.91}, "lowest_mixture_of_other_formulas": [{"formula": "TiPt3", "space_group": "P-3m1", "share_of_atoms": 0.5, "formation_energy_eV_per_atom": -0.921, "structure_is_from": "the Materials Project"}, {"formula": "CoPt2", "space_group": "I4/mmm", "share_of_atoms": 0.25, "formation_energy_eV_per_atom": -0.152, "structure_is_from": "Alexandria"}, {"formula": "TiPt5", "space_group": "Cmmm", "share_of_atoms": 0.25, "formation_energy_eV_per_atom": -0.663, "structure_is_from": "Alexandria"}], "energy_above_that_mixture_meV_per_atom": -17}, "structure": {"cell": {"a": 3.907, "c": 11.696}, "sites": [["Ti", "2g", 0, 0, 0.3271], ["Co", "1a", 0, 0, 0], ["Pt", "1c", 0.5, 0.5, 0], ["Pt", "2e", 0, 0.5, 0.5], ["Pt", "2h", 0.5, 0.5, 0.3339], ["Pt", "4i", 0, 0.5, 0.1676]], "relaxed_in": "r²SCAN", "before_relaxation": {"source": "a calculated one from the Alexandria database", "space_group": "P4/mmm", "cell": {"a": 3.927, "c": 11.792}, "sites": [["Ti", "2g", 0, 0, 0.3278], ["Co", "1a", 0, 0, 0], ["Pt", "1c", 0.5, 0.5, 0], ["Pt", "2e", 0, 0.5, 0.5], ["Pt", "2h", 0.5, 0.5, 0.3334], ["Pt", "4i", 0, 0.5, 0.1666]]}}, "notes_on_the_results": {"notes": ["The magnetic order is undecided, since the states that were compared may fill their orbitals differently.", "In its magnetic order, a distortion shifts atoms by up to 0.02 Å, which is averaged out in the structure that is given."]}, "run_times": {"relaxation_and_ground_state": ["The learned potential PET-OMat, first guess at the structure, which DFT may not use (12 atoms): 8 s on 4 vCPUs (AMD EPYC).", "Our DFT code, r²SCAN single point, 3 runs (12 atoms): from 14 s (50 k-points, spin-polarised) to 32 s (256 k-points, spin-polarised, light settings) on 4 vCPUs (Intel Xeon), summing to 64 s.", "Our DFT code, r²SCAN single point, 9 runs (spin-polarised): from 15 s to 90 s (both of those: 24 atoms, 128 k-points, light settings) on 16 vCPUs, summing to 5.3 min.", "Our DFT code, r²SCAN relaxation, 2 runs (spin-polarised): 10 s (12 atoms, 200 k-points, 5 steps) and 46 s (24 atoms, 120 k-points, 4 steps) on 16 vCPUs (AMD EPYC).", "Our DFT code, r²SCAN single point with band energies (24 atoms, 270 k-points, bands at 120 k-points, spin-polarised): 74 s on 16 vCPUs (AMD EPYC).", "Our DFT code, r²SCAN single point with density of states (24 atoms, 48 k-points, 384-point k-mesh for the density of states, spin-polarised): 35 s on 16 vCPUs (AMD EPYC).", "Our DFT code, r²SCAN+SOC single point with density of states (24 atoms, 48 k-points, 384-point k-mesh for the density of states): 1.7 min on 16 vCPUs (AMD EPYC).", "Together these used 2.7 vCPU-hours."]}}